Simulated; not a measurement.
{"formula": "BiSc6S4", "space_group": "Cmcm", "property": "relaxed structure and formation energy", "method": {"name": "r²SCAN", "program": "dft", "known_error": "On compounds other than oxides and halides in our tests, it missed measured formation enthalpies by 0.06 eV per atom and volumes by 1.6% on average. Its competing phases and elements may have used any of our builds. Put on one zero, their energies agreed within 0.13 meV per atom in nine of ten, but about one magnetic run in fifty ended in another state."}, "notes": ["A learned potential took the relaxation's first steps, and DFT finished it. No distortion of lower symmetry was looked for, except any that an order of spins or orbitals brings, so the crystal may be unstable against one.", "The values with spin–orbit coupling rest on a further run, with no atom moved. All the others leave it out.", "The hull is built from a list of measured and predicted phases of these elements, in the same method. Most of those were relaxed by a learned potential and then loosely by DFT, which in a few left the potential's cell as it was.", "In our tests the cohesive energies of 22 transition metals missed by 0.4 eV per atom on average, and a compound carries its elements' errors in proportion.", "Without spin–orbit coupling, which lowers free atoms of Tl, Pb, Bi and Po, the cohesive energy is too high.", "The states at the Fermi level are averaged over about 0.1 eV.", "A label such as Sc1 counts that element's sites, in the structure's order.", "Our list of phases has no other structure of this formula, so none was compared."], "structure": {"cell": {"a": 3.808, "b": 12.109, "c": 18.783}, "sites": [["Bi", "4c", 0, 0.1655, 0.25], ["Sc", "4a", 0, 0, 0], ["Sc", "4c", 0, 0.8523, 0.25], ["Sc", "8f", 0, 0.274, 0.0825], ["Sc", "8f", 0, 0.4644, 0.6578], ["S", "8f", 0, 0.0942, 0.6218], ["S", "8f", 0, 0.3625, 0.5414]], "relaxed_in": "r²SCAN", "before_relaxation": {"source": "a calculated one from the Alexandria database", "space_group": "Cmcm", "cell": {"a": 3.804, "b": 12.154, "c": 18.865}, "sites": [["Bi", "4c", 0, 0.1652, 0.25], ["Sc", "4a", 0, 0, 0], ["Sc", "4c", 0, 0.8533, 0.25], ["Sc", "8f", 0, 0.2734, 0.0829], ["Sc", "8f", 0, 0.464, 0.6568], ["S", "8f", 0, 0.0945, 0.6217], ["S", "8f", 0, 0.3623, 0.5407]]}}, "values": {"formation_energy_eV_per_atom": -1.707, "energy_above_hull_meV_per_atom": 17, "cohesive_energy_eV_per_atom": 5.19, "band_gap_eV": 0.0, "states_at_fermi_level_per_eV_per_atom": 0.52, "unenhanced_sommerfeld_coefficient_mJ_per_K2_per_mol_of_atoms": 1.22, "density_g_per_cm3": 4.65, "volume_Å3_per_atom": 19.69, "magnetic_order": "none", "formation_energy_with_spin_orbit_eV_per_atom": -1.7, "band_gap_with_spin_orbit_eV": 0.0, "states_at_fermi_level_with_spin_orbit_per_eV_per_atom": 0.52, "dimensions_of_bonding": 3, "is_polar": false, "nearest_neighbours_Å": {"Sc–S": 2.49, "Bi–Sc": 2.96}, "neighbours": {"Bi": "8 Sc (2 at 2.96, 4 at 3.02 and 2 at 3.41 Å)", "Sc1": "6 S (2 at 2.56 and 4 at 2.65 Å) and 10 Sc (4 at 3.55, 2 at 3.66 and 4 at 3.68 Å) [ScS₆ octahedron]", "Sc2": "2 S at 2.49 Å (150° apart), 2 Bi at 2.96 Å and 4 Sc at 3.40 Å", "Sc3": "5 S (1 at 2.56, 2 at 2.59 and 2 at 2.64 Å), 1 Bi at 3.41 Å and 12 Sc at 3.47 to 3.81 Å", "Sc4": "3 S (1 at 2.51 and 2 at 2.56 Å), 2 Bi at 3.02 Å and 6 Sc at 3.40 to 3.55 Å", "S1": "6 Sc (1 at 2.49, 3 at 2.56 and 2 at 2.59 Å)", "S2": "6 Sc at 2.51 to 2.65 Å"}, "shortest_distances_of_other_pairs_Å": {"Bi–Bi": 3.81}, "lowest_mixture_of_other_formulas": [{"formula": "ScS", "space_group": "P6_3/mmc", "share_of_atoms": 0.727, "formation_energy_eV_per_atom": -2.123, "structure_is_by_analogy": true}, {"formula": "Sc2Bi", "space_group": "P4/nmm", "share_of_atoms": 0.273, "formation_energy_eV_per_atom": -0.66, "structure_is_by_analogy": true}], "energy_above_that_mixture_meV_per_atom": 17}, "notes_on_the_results": {"notes": ["Through its 2 to 6 S, each Sc shares edges with 0 to 12 Sc, and corners with 6 to 10 Sc (Sc–S–Sc 85 to 180°). That count leaves out Bi.", "The formation energy is relative to rhombohedral Bi, hcp Sc (ferromagnetic in r²SCAN, unlike the real metal; the moments lower that metal by about 40 meV per Sc atom) and orthorhombic S₈.", "The relaxed crystal is itself among the listed phases, one from Alexandria.", "No lower state came from starting with parallel spins. The first, coarse run had moments, which died in the relaxation."]}, "run_times": {"relaxation_and_ground_state": ["The learned potential PET-MAD, first guess at the structure, which DFT may not use (22 atoms): 14 s on 4 vCPUs (Intel Xeon).", "r²SCAN single point, 2 runs (22 atoms): 26 s (80 k-points, light settings) and 36 s (20 k-points, spin-polarised) on 4 vCPUs (AMD EPYC).", "r²SCAN single point, 3 runs (22 atoms): from 15 s (80 k-points, spin-polarised, light settings) to 21 s (216 k-points) on 16 vCPUs (AMD EPYC), summing to 52 s.", "r²SCAN relaxation, 3 runs (22 atoms): from 35 s (216 k-points, 4 steps) to 58 s (80 k-points, spin-polarised, 6 steps) on 16 vCPUs (AMD EPYC), summing to 2.5 min.", "r²SCAN single point with band energies (22 atoms, 120 k-points, bands at 130 k-points): 33 s on 16 vCPUs (AMD EPYC).", "r²SCAN single point with density of states (22 atoms, 54 k-points, 432-point k-mesh for the density of states): 21 s on 16 vCPUs (AMD EPYC).", "r²SCAN+SOC single point with density of states (22 atoms, 54 k-points, 432-point k-mesh for the density of states): 96 s on 16 vCPUs (AMD EPYC).", "Together these used 98 vCPU-minutes."]}}